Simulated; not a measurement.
{"formula": "Ba4Au2N", "space_group": "P2_1/m", "property": "Mössbauer parameters", "of": {"nucleus": "197Au"}, "method": {"name": "r²SCAN", "program": "dft", "known_error": "Those of linear gold(I) were 11 to 38% too small, and those of square-planar gold(III) up to 1.9 mm/s off, most of all where the measured one is near zero."}, "notes": ["Spin–orbit coupling is left out, which can move the gradients at and beside Au. In our tests it moved some heavy elements' by next to nothing, and Bi's in Bi₂Se₃ by over half.", "The line was fitted to shifts from −1.47 to +2.45 mm/s, so one outside that range may be further off."], "values": {"sites": {"Au1": {"isomer_shift_mm_per_s": null, "quadrupole_splitting_mm_per_s": -1.73, "Vzz_1e21_V_per_m2": -15.7, "asymmetry": 0.47, "Vzz_axis": "along b"}, "Au2": {"isomer_shift_mm_per_s": null, "quadrupole_splitting_mm_per_s": -1.18, "Vzz_1e21_V_per_m2": -11.1, "asymmetry": 0.13, "Vzz_axis": "along b"}}}, "structure": {"cell": {"a": 7.798, "b": 7.746, "c": 9.127, "beta": 107.22}, "sites": [["Ba", "2e", 0.0643, 0.25, 0.3685], ["Ba", "2e", 0.0722, 0.25, 0.9176], ["Ba", "4f", 0.4718, 0.0114, 0.2479], ["Au", "2e", 0.7192, 0.25, 0.0566], ["Au", "2e", 0.7404, 0.25, 0.558], ["N", "2e", 0.2524, 0.25, 0.1906]], "relaxed_in": "r²SCAN", "starting_structure": "a calculated one from the Alexandria database"}, "ground_state": {"method": "r²SCAN", "program": "dft", "energy_above_hull_meV_per_atom": 63, "magnetic_order": "none"}, "notes_on_the_results": {"notes": ["The parameters are for atoms at rest. Velocities are for the γ ray of 77.3 keV. The splitting has the sign of eQVzz, for the ground level's tabulated quadrupole moment Q of +547 mb (Stone, IAEA, INDC(NDS)-0833, 2021). A site's number counts its element's sites in the structure's order.", "At Au1 the isomer shift comes out as +7.69 mm/s.", "At Au2 the isomer shift comes out as +7.56 mm/s.", "By Löwdin's projections in the DFT code, Au1's d orbitals hold 9.75 electrons, and dxy + dx²−y² − (dxz + dyz)/2 − dz² is −0.01, with z along the axis of Vzz; Au2's d orbitals hold 9.77 electrons, and dxy + dx²−y² − (dxz + dyz)/2 − dz² is −0.01, with z along the axis of Vzz. These counts move charge from anions to cations, so they compare only between sites with like neighbours, and to about 0.03 electron. A positive imbalance makes Vzz more positive, but uneven p orbitals, which aren't counted, often outweigh it.", "The isomer shift is against a source in Pt, from the density at the nucleus by a straight line that is fitted to the measured shifts of 12 sites. It misses those by nearly a fifth of their range, so the shift isn't given as a value."]}, "run_times": {"this_property": ["r²SCAN single point with electric field gradients (14 atoms, 392 k-points): 22 s on 16 vCPUs (Intel Xeon).", "r²SCAN single point with electric field gradients on a coarser k-mesh as a check (14 atoms, 200 k-points): 62 s on 4 vCPUs (Intel Xeon).", "r²SCAN single point (14 atoms, 200 k-points): 35 s on 16 vCPUs (AMD EPYC).", "Together these used 19 vCPU-minutes."]}}